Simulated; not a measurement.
{"formula": "Zr2Ir2Sn", "space_group": "P4/mbm", "property": "Mössbauer parameters", "of": {"nucleus": "193Ir"}, "method": {"name": "r²SCAN", "program": "dft", "known_error": "These runs use's own PAW data, which differ from the ground state's."}, "notes": ["Spin–orbit coupling is left out, which can move the gradients at and beside Ir and Sn. In our tests it moved some heavy elements' by next to nothing, and Bi's in Bi₂Se₃ by over half.", "Where the asymmetry is near 1, the signs and Vzz's axis say little."], "values": {"sites": {"Ir": {"isomer_shift_mm_per_s": 1.33, "quadrupole_splitting_mm_per_s": 2.74, "Vzz_1e21_V_per_m2": 15.4, "asymmetry": 0.99}}}, "structure": {"cell": {"a": 7.717, "c": 3.19}, "sites": [["Zr", "4g", 0.1637, 0.6637, 0], ["Ir", "4h", 0.3689, 0.8689, 0.5], ["Sn", "2b", 0, 0, 0.5]], "relaxed_in": "r²SCAN", "starting_structure": "a calculated one from the Alexandria database"}, "ground_state": {"method": "r²SCAN", "program": "dft", "energy_above_hull_meV_per_atom": 62, "magnetic_order": "none"}, "notes_on_the_results": {"notes": ["The parameters are for atoms at rest. Velocities are for the γ ray of 73 keV. The splitting has the sign of eQVzz, for the ground level's tabulated quadrupole moment Q of +751 mb (Stone, IAEA, INDC(NDS)-0833, 2021).", "At Ir the asymmetry is so near 1 that the quadrupole splitting and Vzz have no sign.", "By Löwdin's projections in the DFT code, Ir's d orbitals hold 8.06 electrons, and dxy + dx²−y² − (dxz + dyz)/2 − dz² is +0.13, with z along the axis of Vzz. These counts move charge from anions to cations, so they compare only between sites with like neighbours, and to about 0.03 electron. A positive imbalance makes Vzz more positive, but uneven p orbitals, which aren't counted, often outweigh it.", "The isomer shift is against Ir metal, from the density at the nucleus by a straight line that is fitted to the measured shifts of 7 sites. So few sites make the known error itself unsure, and five of them are complex ions, which we calculated in salts of our own choice."]}, "run_times": {"this_property": ["r²SCAN single point with electric field gradients (10 atoms, 2,106 k-points): 2.5 min on 4 vCPUs (Intel Xeon).", "r²SCAN single point with electric field gradients on a coarser k-mesh as a check (10 atoms, 980 k-points): 74 s on 4 vCPUs (Intel Xeon).", "r²SCAN single point (10 atoms, 450 k-points): 26 s on 4 vCPUs (AMD EPYC).", "Together these used 17 vCPU-minutes."]}}